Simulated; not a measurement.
{"material": "amorphous Ge₄₃Sb₂₅Se₃₂", "nominal_atomic_percent": {"Ge": 43.0, "Sb": 25.0, "Se": 32.0}, "how_its_cells_were_made": "A learned potential (a NEP) cooled 6 melts of about 100 atoms (starting temperature 1200 K) at 0.7 K/ps, under 0.3 GPa, and another, PET-MAD, annealed them. VASP, in r²SCAN+rVV10 without spin, then relaxed each glass's atoms and volume at 0 K. The melts were cooled under a load, which was chosen to bring six trial glasses near their measured densities. So fast a quench leaves more disorder than a real glass has, and the composition may really crystallise or unmix.", "cell": "Number 2 of 6. One cell's values scatter about the glass's.", "atoms_in_the_cell": {"Ge": 44, "Sb": 26, "Se": 33}, "structure": {"method": "A learned potential's quench, last relaxed in r²SCAN+rVV10 by our DFT code.", "cubic_cell_side_angstrom": 14.237, "positions_angstrom": {"Ge": [[10.07, 3.92, 13.67], [1.13, 0.64, 12.8], [3.87, 0.19, 4.44], [0.3, 6.31, 8.74], [13.05, 1.39, 12.14], [2.09, 7.88, 0.98], [3.57, 9.15, 2.54], [6.18, 4.14, 0.8], [2.03, 12.77, 4.13], [5.23, 7.37, 13.55], [13.93, 10.91, 6.24], [10.61, 5.27, 10.35], [8.13, 13.19, 7.89], [2.35, 12.73, 12.57], [6.2, 7.36, 3.73], [4.8, 13.89, 8.38], [12.71, 12.11, 12.38], [10.39, 9.21, 1.66], [5.89, 8.39, 1.44], [12.56, 9.48, 7.9], [6.45, 10.75, 1.3], [4.82, 12.57, 1.33], [5.54, 7.95, 9.97], [8.82, 12.41, 3.08], [7.71, 0.25, 3.65], [12.53, 8.18, 12.7], [2.11, 11.64, 10.4], [9.09, 6.19, 13.56], [5.02, 5.34, 2.79], [2.6, 8.64, 4.76], [8.43, 7.82, 1.09], [3.35, 7.82, 8.76], [12.67, 2.82, 2.02], [12.49, 3.28, 13.75], [6.71, 5.51, 13.01], [9.24, 11.16, 7.06], [4.73, 2.18, 0.8], [5.44, 0.43, 2.51], [2.79, 11.46, 2.17], [1.76, 9.76, 8.75], [13.12, 4.87, 10.33], [8.25, 2.82, 0.65], [9.13, 1.96, 2.7], [1.45, 11.36, 0.13]], "Sb": [[13.37, 3.36, 5.98], [13.05, 13.49, 6.71], [5.79, 5.48, 6.66], [10.15, 11.75, 0.79], [7.33, 0.98, 6.25], [0.45, 2.19, 3.7], [8.66, 5.12, 8.46], [10.85, 9.2, 4.27], [9.42, 7.04, 6.31], [2.37, 10.98, 6.18], [5.51, 1.23, 12.72], [5.8, 3.48, 4.61], [2.3, 3.2, 0.46], [13.76, 13.69, 3.9], [3.13, 6.56, 6.38], [10.63, 11.96, 4.96], [0.56, 1.53, 7.71], [0.48, 6.16, 2.18], [13.53, 9.94, 3.76], [6.33, 5.38, 10.34], [12.72, 2.29, 9.63], [0.17, 7.42, 4.73], [4.38, 3.85, 8.75], [7.49, 9.12, 6.91], [9.75, 3.8, 4.48], [9.73, 2.19, 7.71]], "Se": [[3.17, 6.23, 13.82], [4.73, 12.92, 13.11], [11.3, 14.01, 12.33], [8.0, 11.06, 13.77], [7.22, 10.71, 3.58], [13.98, 12.39, 10.34], [12.16, 7.8, 0.89], [5.13, 13.13, 6.08], [10.09, 7.26, 11.66], [9.74, 0.11, 9.21], [9.6, 3.33, 11.4], [5.07, 9.14, 11.99], [2.47, 2.47, 12.06], [11.52, 4.77, 2.88], [11.29, 1.78, 5.48], [1.39, 0.75, 0.97], [10.8, 10.79, 8.84], [1.15, 9.21, 13.42], [5.91, 1.73, 8.99], [7.64, 8.98, 9.48], [11.12, 0.96, 1.86], [2.61, 13.75, 9.2], [11.19, 10.32, 12.36], [2.33, 6.17, 10.19], [7.85, 0.71, 13.79], [8.27, 6.21, 2.94], [3.58, 2.34, 5.48], [13.65, 5.12, 12.7], [11.76, 7.26, 7.44], [6.32, 12.38, 9.33], [13.57, 12.37, 0.38], [13.96, 8.68, 9.77], [2.63, 4.8, 3.14]]}}, "density": {"method": "The volume that VASP's r²SCAN+rVV10 gave after the learned potential's quench.", "known_error": "It was about 4% under the measured density in 32 chalcogenide glasses and films.", "g_per_cm3": 5.16}, "thermal_conductivity": {"method": "Calculated by the harmonic theory of Allen and Feldman, in r²SCAN+rVV10 without spin, by our plane-wave PAW DFT code. That relaxed the cell's atoms again at its volume, to 0.003 eV/Å, and found its force constants by perturbation theory, at 300 eV and Γ. They were interpolated to 4×4×4 wavevectors. The long-ranged forces of the Born charges are left out in this cell, where the filled and empty levels at that k-point, which may be a defect's, lie within 0.5 eV, and the levels there are smeared by 0.05 eV. A mode's diffusivity sums its couplings to the others by the heat flux, and we gave that sum's delta function a Gaussian's standard deviation of 0.4 meV, which is four spacings of the lower half of the modes. The modes have Bose–Einstein statistics, and the structure is frozen at every temperature. Anharmonicity, the long free paths of sound waves, any electrons' heat and a film's interfaces are left out.", "known_error": "It usually reads low, and it failed its check on changes. For about 35 chalcogenide glasses and films at room temperature, it gave a median of about 0.75 of the measured value, and 0.6 to 1.15 for eight in ten. Most bulk selenides read about 0.7, as did Ge₂Sb₂Te₅, the best-measured film, while one laboratory's films and two Te-rich glasses mostly read high. It followed the changes among bulk Ge–Ga–Se glasses, but among like tellurides it did worse than assuming none. Other temperatures are unchecked, and many such glasses soften or crystallise below 600 K.", "at_300_k_w_per_m_k": 0.178, "along_x_y_and_z_at_300_k_w_per_m_k": [0.189, 0.183, 0.161], "by_temperature_w_per_m_k": {"100 K": 0.16, "150 K": 0.171, "200 K": 0.175, "250 K": 0.177, "300 K": 0.178, "400 K": 0.179, "500 K": 0.18, "600 K": 0.18}}, "run_times": ["r²SCAN+rVV10 relaxation, perturbation theory and Allen–Feldman sums in our DFT code (103 atoms): 991 s on 16 vCPUs (AMD EPYC)."]}